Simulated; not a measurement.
{"formula": "Cu2CdGeTe2Se2", "space_group": "Fmm2", "property": "surface energy and work function", "of": {"face": "(1 1 1)", "terminations": ["half a plane of Cd, with Se at 0.78 Å beneath it as cut", "half a plane of Cd, with Te at 0.59 Å beneath it as cut"]}, "method": {"name": "r²SCAN+rVV10 on a slab", "program": "dft", "known_error": "In our r²SCAN tests, work functions were 0.2 eV too low on average and up to 0.7 (37 faces of 16 crystals), and five elements' mean surface energies within 21% of measurement; compounds' are untested."}, "notes": ["The surface stress is rough: in our test on one face of a metal, it went from 0.8 to 1.9 N/m with the mesh and the thickness.", "The cut leaves half of one plane on each side, and a face that ends in a whole plane can have very different values.", "The cut breaks 2.6 Cd–Se (2.69 Å), 2.6 Cd–Te (2.80 Å), 2.6 Cu–Se (2.42 Å) and 2.6 Cu–Te (2.54 Å) bonds per nm², for the two new faces together.", "The slab's two sides differ, so its energy and stress are their means, and any pair of numbers is in the order of the terminations.", "The slab is bare and stoichiometric. A learned potential (PET-OMat) chose its cut and starting positions, from which r²SCAN+rVV10 relaxed it, with its middle held. A reconstruction may have been missed, and no other thickness was tried.", "The values leave out spin–orbit coupling.", "The remaining notes are on the crystal's structure and ground state.", "r²SCAN+rVV10 puts Cu's and Ag's filled d levels too high, so such a compound's gap is typically 0.6 to 1.1 eV too narrow, and can close."], "caution": "Some of these results are doubtful; see the notes after them.", "structure": {"cell": {"a": 8.407, "b": 8.452, "c": 11.439}, "sites": [["Cu", "8b", 0.25, 0.25, 0], ["Cd", "4a", 0, 0, 0.2255], ["Ge", "4a", 0, 0, 0.732], ["Te", "8c", 0, 0.2381, 0.8752], ["Se", "8d", 0.2285, 0, 0.6016]], "relaxed_in": "r²SCAN+rVV10", "starting_structure": "a calculated one from the Open Quantum Materials Database", "slab": {"atoms": 48, "thickness_A": 15.9, "surface_cell": {"a": 7.11, "b": 11.01, "gamma": 79.1}}}, "values": {"mean_surface_energy_J_per_m2": 0.55, "work_function_eV": null, "mean_tensile_surface_stress_averaged_over_directions_N_per_m": 0.2, "outer_atoms_move_out_from_slab_middle_A": [{"Cd": -1.63}, {"Cd": -1.34}]}, "ground_state": {"method": "r²SCAN+rVV10", "program": "dft", "energy_above_hull_meV_per_atom": 30, "magnetic_order": "none"}, "notes_on_the_results": {"notes": ["The crystal has next to no gap, but the slab has one of 0.58 eV, and its Fermi level is taken at the middle of that. So its levels are unreliable, and aren't given as values.", "Relaxing moves Cd atoms by up to 2.1 Å, so the values are of a face that has rearranged, and may no longer end as it was cut.", "Another cut of this face gives 0.62 J/m², as the mean of its two sides."]}, "run_times": {"this_property": ["The learned potential PET-OMat, first guess at the structure, which DFT may not use (8 atoms): 9 s on 4 vCPUs (AMD EPYC).", "The learned potential PET-OMat, screening and relaxations of candidate slabs, 3 runs (at most 112 atoms): from 39 s (1 face) to 4.5 min (13 faces) on 16 vCPUs (AMD EPYC), summing to 6.5 min.", "r²SCAN+rVV10 relaxation in a fixed cell, 4 runs (cell with vacuum): from 61 s (24 atoms, 36 k-points, 5 steps) to 7.5 min (48 atoms, 24 k-points, 13 steps) on 16 vCPUs (AMD EPYC), summing to 14 min.", "r²SCAN+rVV10 single point, 7 runs: from 24 s (8 atoms, 1,024 k-points) to 3.1 min (48 atoms, 40 k-points, cell with vacuum) on 16 vCPUs (AMD EPYC), summing to 11 min.", "r²SCAN+rVV10 single point with band energies, 2 runs (cell with vacuum): 1.9 min (24 atoms, 100 k-points, bands at 38 k-points) and 4.0 min (48 atoms, 40 k-points, bands at 17 k-points) on 16 vCPUs (AMD EPYC).", "Together these used 9.9 vCPU-hours.", "These runs were for 4 cuts of its faces together."]}}